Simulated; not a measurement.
{"formula": "AgCuZnSiTe4", "space_group": "I-4", "property": "point defect", "of": {"defect": "Al on Si's site"}, "method": {"name": "r²SCAN+rVV10 supercell at one k-point, searched from several starting structures in PBEsol, corrected for its size, and set against HSE06's band edges", "program": "VASP 6.6.1, with our DFT code for the band edges and the permittivity, and pydefect 0.10.1 for the correction", "known_error": "Twenty-four acceptors' levels were 0.26 eV from measured ones on average, and mostly too deep; formation energies were 0.5 eV off for Schottky and Frenkel pairs, nearly all in halides, and a like calculation of neutral oxygen vacancies was 0.8 eV off."}, "notes": ["Charges from +1 to −1 were calculated, in a supercell of 48 atoms whose images lie 11.3 Å apart. There, at one mean-value k-point, away from Γ, VASP relaxed eight defect structures with PBEsol, and then, with r²SCAN+rVV10, the best at each charge that the defect held. A relaxation stops, often at its first step in the second functional, once it is predicted to gain under 4 meV more in the first or 8 meV in the second, and that gain is counted. One that runs out of steps may have up to 50 meV left. The size correction (after Kumagai and Oba) uses a static permittivity of 11.1 to 11.9 by axis, from our DFT code's perturbation theory with r²SCAN. That functional gives this crystal a direct gap of only 0.48 eV, so the permittivity is a rough one, from a coarse k-mesh that avoids the points of high symmetry.", "Only the nearest neighbours are listed, so longer bonds may be left out.", "The remaining notes are on the crystal's structure and ground state.", "The ground state's two gaps alone don't show whether spin–orbit coupling has inverted the bands.", "r²SCAN+rVV10 puts Cu's and Ag's filled d levels too high, so such a compound's gap is typically 0.6 to 1.1 eV too narrow, and can close.", "With spin–orbit coupling a gap in r²SCAN+rVV10 is usually too narrow, unless the bands are inverted, so it needn't be nearer the real one than the gap without."], "values": {"host_band_gap_eV": 0.98, "stable_charges": [0, -1], "transition_levels": [{"charges": "0/-1", "above_valence_band_eV": 0.04, "below_conduction_band_eV": 0.94, "kind": "shallow acceptor"}], "formation_energy_with_fermi_level_at_valence_band_top_eV": {"0": 0.46, "-1": 0.5}, "formation_energy_with_fermi_level_in_mid_gap_eV": 0.01, "growth_for_these_energies": {"favours_the_defect": "most", "chemical_potentials_from_elements_at_0_K_eV": {"Al": -1.49, "Si": -0.23}, "in_equilibrium_with": ["the phases into which the crystal would decompose, in its place", "solid Si₂Te₃ from our own calculations", "solid SiTe₂ (structure by analogy)", "solid Ag₈SiTe₆ from Alexandria", "solid AgAlSiTe₄ from our own calculations"]}}, "structure": {"cell": {"a": 6.038, "c": 12.176}, "sites": [["Ag", "2a", 0, 0, 0], ["Cu", "2b", 0, 0, 0.5], ["Zn", "2c", 0, 0.5, 0.25], ["Si", "2d", 0, 0.5, 0.75], ["Te", "8g", 0.228, 0.2461, 0.6266]], "relaxed_in": "r²SCAN+rVV10", "starting_structure": "a calculated one from the Open Quantum Materials Database"}, "ground_state": {"method": "r²SCAN+rVV10", "program": "our DFT code", "energy_above_hull_meV_per_atom": 28, "magnetic_order": "none"}, "notes_on_the_results": {"notes": ["Aligned by the mean electrostatic potential, HSE06's valence-band top lies 0.36 eV below r²SCAN+rVV10's, and its conduction-band bottom 0.16 eV above r²SCAN+rVV10's, whose gap is 0.46 eV with the supercell's settings. These values leave out spin–orbit coupling, which narrows the ground state's gap by 0.17 eV. Unless it is said below, a deep level stays put while those edges move, so its depth changes by that edge's shift.", "The level (0/−1) is shallow: no deeper state of its hole was found by a search that began in PBEsol, and a hydrogen-like model with a calculated band mass of 0.4 free-electron masses binds it by roughly 0.04 eV.", "At a charge of −1, it has 4 Te at 2.61 Å, where Si had 4 Te at 2.55 Å.", "These energies put the crystal 28 meV per atom above its competing phases of other formulas, which is within the functional's error, so it is taken as level with them, which narrows the chemical potentials' range or fixes them.", "With the Fermi level less than 0.48 eV below the conduction-band bottom its energy is below zero, so it would form until it had pushed the Fermi level back."]}, "run_times": {"this_property": ["Our DFT code, r²SCAN single point, 2 runs (8 atoms): 7 s (4×4×4 k-mesh) and 31 s (200 k-points) on 4 vCPUs (Intel Xeon).", "Our DFT code, r²SCAN single point with band energies, 3 runs (8 atoms): from 6 s (5×5×5 k-mesh, bands at 3 k-points) to 46 s (5×5×5 k-mesh, bands at 97 k-points) on 4 vCPUs, summing to 63 s.", "Our DFT code, HSE06 single point with band energies (8 atoms, 75 k-points, bands at 2 k-points): 2.1 min on 16 vCPUs (AMD EPYC).", "Our DFT code, HSE06 single point (8 atoms, 75 k-points): 58 s on 16 vCPUs (AMD EPYC).", "Our DFT code, r²SCAN DFPT permittivity and Born charges with their ground state (8 atoms, 4×4×4 k-mesh): 3.7 min on 16 vCPUs (AMD EPYC).", "Our DFT code, r²SCAN DFPT Γ-point phonons with their ground state (8 atoms, 4×4×4 k-mesh): 13 min on 16 vCPUs (AMD EPYC).", "pydefect, finite-size charge corrections, 7 runs: 2 to 3 s each on 4 vCPUs (AMD EPYC), summing to 15 s.", "Its runs, timed or not, include those on the perfect crystal, and any on an element, but not those behind its hull of competing phases."]}}